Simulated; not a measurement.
{"property": "energy of a planar fault", "host": "Al3Sc", "host_structure": "L1₂", "fault": "superlattice intrinsic stacking fault on (1 1 1), with a shift of 1/3[-1 -1 2]", "condition": "+3% of normal strain", "series": ["The superlattice intrinsic stacking fault on (1 1 1), with a shift of 1/3[-1 -1 2] in L1₂ Al3Sc, by normal strain"], "definition": "The energy is the excess over the perfect crystal, for each unit of the fault's area. The strain lies along the normal, with the plane's lattice held, and the crystal free to shear. Every functional's energy is at r²SCAN's constant normal stress, and counts the work done against that, which is most of the strain's effect, so their agreement on it says little.", "method": "r²SCAN, with plane waves and PAW, in a periodic cell of 40 atoms with no vacuum, and one fault in its 24 Å. Its structure was searched for in the unstrained neutral crystal. The learned potential PET-MAD relaxed 4 shaken starts, and 4 in cells doubled in the plane. r²SCAN relaxed the ideal structure, the potential's lowest and a shake of the best, with the atoms and the cell's third vector free. No atom was added or removed. The best was then shaken and relaxed again with the normal strain, so a quite different form that this favours would be missed. The plane waves faded out smoothly about a cutoff of 330 eV, with Gaussian smearing of 0.2 eV, and energies are taken to zero width. It was relaxed on 7×7×2 (generalised) k-points, and its energy is on 14×14×4 (generalised). The DFT code's search for lower electronic states ran on each final structure, on the coarser mesh, and included magnetic ones. PBEsol, RPBE and LDA repeated it as single points on r²SCAN's structures, at 300, 300 and 300 eV. The structures were scaled by 0.996 for PBEsol, 1.013 for RPBE and 0.987 for LDA, which brings the pure host to that functional's own volume. There is no spin–orbit coupling, and no vibration or temperature. Neighbours are listed out to 3.53 Å, or to 1.22 times the nearest one's distance if that is more.", "known_errors": "This method missed its check against measurements. On 15 faults in eight ordered metals the median error was 41% (57 mJ/m²), 13 were too high, seven of them twofold or more, and only 52 of 75 pairs were in the right order. Cells half as long again moved 14 faults' energies by 1.2 mJ/m² (0.5%) on average, and at most by 9 (2.5%). A search with about three times the starts changed none of 19 boundaries drawn at random. A metal's expansion is an estimate, corrected by the finer mesh's stress and a guessed stiffness, and can differ by 0.05 Å from its relaxed structure's. The effect of strain or of carriers hasn't been checked against measurements.", "fault_energy_mJ_per_m2": {"r2SCAN": 251, "PBEsol": 249, "RPBE": 217, "LDA": 270}, "agreement": "The methods agree on the sign. They span 53, or 21% of their mean size.", "at_the_fault_r2SCAN": {"energy_for_each_cell_of_the_plane_meV": 452.4, "area_of_that_cell_ang2": 28.93, "on_the_coarser_mesh_mJ_per_m2": 242, "expansion_along_the_normal_ang": -0.03, "nearest_inequivalent_atoms": [{"element": "Sc", "height_ang": -3.65, "neighbours_ang": "6 Al at 2.890, 3 Al at 2.939, 3 Al at 2.991", "bader_charge_e": 1.27}, {"element": "Al", "height_ang": -3.64, "neighbours_ang": "2 Al at 2.873, 2 Sc at 2.890, 2 Al at 2.906, 2 Al at 2.928, 2 Sc at 2.938, 2 Al at 2.945", "bader_charge_e": -0.39}, {"element": "Al", "height_ang": -1.21, "neighbours_ang": "2 Al at 2.770, 2 Sc at 2.891, 2 Al at 2.907, 2 Al at 2.928, 1 Sc at 2.985, 1 Sc at 2.991, 2 Al at 3.010", "bader_charge_e": -0.46}, {"element": "Sc", "height_ang": -1.21, "neighbours_ang": "6 Al at 2.891, 3 Al at 2.938, 3 Al at 2.985", "bader_charge_e": 1.29}]}, "perfect_crystal_r2SCAN": {"space_group": "Pm-3m (221)", "unstrained_cell_to_which_the_indices_refer": {"a_ang": 4.087, "b_ang": 4.087, "c_ang": 4.087, "alpha": 90.0, "beta": 90.0, "gamma": 90.0}, "bulk_modulus_at_fixed_shape_and_sites_GPa": 94, "stress_xx_yy_zz_GPa_tension_positive": [1.0, 1.0, 5.4], "atoms": [{"element": "Al", "neighbours_ang": "4 Al at 2.890, 2 Sc at 2.890, 4 Al at 2.948, 2 Sc at 2.948", "bader_charge_e": -0.42}, {"element": "Sc", "neighbours_ang": "6 Al at 2.890, 6 Al at 2.948", "bader_charge_e": 1.28}]}, "structure_r2SCAN": {"space_group": "R-3m (166)", "cell_ang": [[5.779, 0.0, 0.0], [2.89, 5.005, 0.0], [-2.89, -1.668, 24.286]], "atoms_ang": ["Al 4.335 4.178 1.240", "Al 5.780 1.675 1.240", "Al 7.226 4.178 1.240", "Sc 2.891 1.675 1.239", "Al 4.337 0.840 3.671", "Al 2.891 3.345 3.671", "Al 1.444 0.840 3.671", "Sc 5.780 3.344 3.669", "Al 1.447 2.509 6.099", "Al 2.891 0.008 6.099", "Al 4.335 2.509 6.099", "Sc 0.001 0.007 6.117", "Al 4.344 4.173 8.529", "Al 5.780 1.685 8.529", "Al 7.217 4.173 8.529", "Sc 2.891 1.675 8.519", "Al 4.396 0.807 10.954", "Al 2.891 3.413 10.954", "Al 1.386 0.807 10.954", "Sc 5.780 3.344 10.954", "Al 1.386 -0.793 13.381", "Al 0.001 1.606 13.381", "Al -1.384 -0.793 13.381", "Sc 2.891 1.675 13.381", "Al 4.327 0.846 15.806", "Al 2.891 3.334 15.806", "Al 1.454 0.846 15.806", "Sc 5.780 3.344 15.816", "Al 1.445 2.510 18.236", "Al 2.891 0.006 18.236", "Al 4.337 2.510 18.236", "Sc 0.001 0.007 18.218", "Al 1.444 -0.826 20.664", "Al 0.001 1.674 20.664", "Al -1.443 -0.826 20.664", "Sc 2.891 1.675 20.666", "Al 4.336 0.841 23.095", "Al 2.891 3.344 23.095", "Al 1.445 0.841 23.095", "Sc 5.780 3.344 23.096"]}, "run_times": ["r²SCAN relaxation of the perfect crystal, in the DFT code (4 atoms): 14 s on 8 vCPUs (AMD EPYC).", "a search of a boundary's structures on the learned potential PET-MAD (40 atoms): 38 s on 16 vCPUs (Intel Xeon).", "r²SCAN relaxation of a fault, with single points of it and of the perfect crystal, in the DFT code (40 atoms): 290 s on 16 vCPUs (AMD EPYC).", "r²SCAN relaxation of a fault under its strain or carriers, with single points of it and of the perfect crystal, in the DFT code (40 atoms): 521 s on 16 vCPUs (Intel Xeon).", "PBEsol search for the perfect crystal's volume, in the DFT code (4 atoms): 5 s on 8 vCPUs (AMD EPYC).", "PBEsol single points on r²SCAN's structures, in the DFT code (40 atoms): 178 s on 16 vCPUs (Intel Xeon).", "RPBE search for the perfect crystal's volume, in the DFT code (4 atoms): 6 s on 8 vCPUs (AMD EPYC).", "RPBE single points on r²SCAN's structures, in the DFT code (40 atoms): 240 s on 16 vCPUs (Intel Xeon).", "LDA search for the perfect crystal's volume, in the DFT code (4 atoms): 5 s on 8 vCPUs (AMD EPYC).", "LDA single points on r²SCAN's structures, in the DFT code (40 atoms): 56 s on 16 vCPUs (AMD EPYC)."]}